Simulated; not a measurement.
{"formula": "La4RhIn3", "space_group": "P4/mmm", "property": "magnetic moments under pressure", "method": {"name": "r²SCAN, from cells of slightly less and more volume with the shape and atoms relaxed, at 0 K", "program": "dft", "known_error": "In our tests of r²SCAN on three strongly magnetic metals, the net moment's fall with pressure was within 12% of the measured one in two of them, but three times too small in YFe₂, and in 29 crystals whose d ln m/d ln V was 1 or more, another meta-GGA found no magnetic order in half, and typically differed by a factor of two in the rest."}, "caution": "The crystal's structure or ground state is in some doubt; see the notes after the results.", "values": {"log_moment_slope_with_log_volume": null, "hydrostatic_bulk_modulus_GPa": 51.7}, "structure": {"cell": {"a": 3.624, "c": 17.473}, "sites": [["La", "2g", 0, 0, 0.0989], ["La", "2g", 0, 0, 0.3676], ["Rh", "1c", 0.5, 0.5, 0], ["In", "1d", 0.5, 0.5, 0.5], ["In", "2h", 0.5, 0.5, 0.237]], "relaxed_in": "r²SCAN", "starting_structure": "a calculated one from the Alexandria database"}, "ground_state": {"method": "r²SCAN", "program": "dft", "energy_above_hull_meV_per_atom": 65, "magnetic_order": "ferromagnetic", "kind_of_order_is_decided_in_this_method": false}, "notes_on_the_results": {"notes": ["With 2% less and more volume (steps of 0.02 in ln V), and the shape and atoms relaxed, in the same magnetic order, the pressure changes by +1.08 and −0.99 GPa, which is a bulk modulus of 51.7 GPa. Each 1% of volume changes a by 0.48% and c by 0.05%.", "The moments are too weak for a slope, at 0.030 μB per atom. From the squeezed cell to the stretched one, the integral of the spin density's size is 0.010, 0.030 and 0.065 μB per atom.", "The remaining notes are on the crystal's structure and ground state.", "The magnetic order is undecided, since the lowest states are too close to rank with confidence. DFT often gives a metal weak moments that the real one lacks, so this one's may not be real."]}, "run_times": {"this_property": ["r²SCAN relaxation in a fixed cell, 9 runs (8 atoms, 392 k-points, spin-polarised): from 24 s (2 steps) to 69 s (3 steps) on 16 vCPUs, summing to 7.7 min."]}}